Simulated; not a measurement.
{"formula": "NaTl2IrF6", "space_group": "Fm-3m", "property": "electric field gradients and quadrupole couplings", "method": {"name": "r²SCAN", "program": "dft", "known_error": "In our tests on 74 crystals, 83 quadrupole couplings of various elements lay typically 10% from the measured ones, and within 25% four times in five, though small ones can be far off."}, "notes": ["The gradients are for atoms at rest. Vzz is the tensor's principal value of largest size.", "Spin–orbit coupling is left out, which can move the gradients at and beside Tl and Ir. In our tests it moved some heavy elements' by next to nothing, and Bi's in Bi₂Se₃ by over half.", "The remaining notes are on the crystal's structure and ground state.", "In our tests on compounds of Rh, Ir, Pd, Pt or Au with oxygen or a halogen, the gap in r²SCAN was typically 30 to 50% narrower than HSE06's, which may itself be too wide.", "With spin–orbit coupling a gap in r²SCAN is usually too narrow, so it needn't be nearer the real one than the gap without."], "structure": {"cell": {"a": 8.518}, "sites": [["Na", "4a", 0, 0, 0], ["Tl", "8c", 0.25, 0.25, 0.25], ["Ir", "4b", 0.5, 0.5, 0.5], ["F", "24e", 0.2632, 0, 0]], "relaxed_in": "r²SCAN", "starting_structure": "a calculated one from the Alexandria database"}, "values": {"sites": {"Na": {"Vzz_1e21_V_per_m2": 0.0}, "Tl": {"Vzz_1e21_V_per_m2": 0.0}, "Ir": {"Vzz_1e21_V_per_m2": 0.0}, "F": {"Vzz_1e21_V_per_m2": 14.1, "asymmetry": 0.0, "Vzz_axis": "along ⟨100⟩ (along its bonds to Ir and Na)"}}}, "ground_state": {"method": "r²SCAN", "program": "dft", "energy_above_hull_meV_per_atom": 0, "magnetic_order": "none"}, "notes_on_the_results": {"notes": ["Among the atoms of F, Vzz lies along 3 different directions.", "By Löwdin's projections, F's p orbital along the axis of Vzz holds 1.75 electrons, and the two across it 1.93 each on average. These counts move charge from anions to cations, so they compare only between sites with like neighbours, and to about 0.03 electron. In our tests an imbalance of under 0.2 electron followed the gradient poorly."]}, "run_times": {"this_property": ["r²SCAN single point with electric field gradients (10 atoms, 6×6×6 k-mesh): 8 s on 4 vCPUs (Intel Xeon).", "r²SCAN single point (10 atoms, 6×6×6 k-mesh): 9 s on 4 vCPUs (Intel Xeon).", "Together these used 68 vCPU-seconds."]}}